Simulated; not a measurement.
{"formula": "Rb3CoF6", "space_group": "P-1", "property": "band gap", "method": {"name": "HSE06, without phonons or spin–orbit coupling", "program": "dft", "known_error": "In our tests on 44 magnetic insulators of 3d metals, HSE06 missed the measured gap, mostly an edge of absorption, by 0.7 eV on average, and was usually too wide."}, "notes": ["Whether the gap is direct is judged in the zone of the magnetic cell, which is twice as large as the crystal's primitive cell and folds its bands.", "Excitations within a partly filled d shell can absorb light far below this gap.", "The remaining notes are on the crystal's structure and ground state.", "r²SCAN+U can choose the wrong magnetic order, or give one to a crystal that really has none."], "caution": "The crystal's structure or ground state is in some doubt; see the notes after the results.", "values": {"band_gap_eV": 4.23, "gap_type": "direct", "least_direct_gap_eV": 4.23, "sizes_of_the_largest_moments_within_atomic_spheres_μB": {"Co": 3.21, "F": 0.11}}, "structure": {"cell": {"a": 6.128, "b": 6.237, "c": 6.475, "alpha": 61.3, "beta": 62.27, "gamma": 61.78}, "sites": [["Rb", "1a", 0, 0, 0], ["Rb", "2i", 0.255, 0.2381, 0.2652], ["Co", "1h", 0.5, 0.5, 0.5], ["F", "2i", 0.2257, 0.3588, 0.6507], ["F", "2i", 0.2808, 0.7593, 0.6641], ["F", "2i", 0.3793, 0.7335, 0.2168]], "relaxed_in": "r²SCAN+U (U = 2.3 eV on Co)", "starting_structure": "a calculated one from the Open Quantum Materials Database"}, "ground_state": {"method": "r²SCAN+U", "program": "dft", "energy_above_hull_meV_per_atom": 0, "band_gap_eV": 2.63, "magnetic_order": "antiferromagnetic", "kind_of_order_is_decided_in_this_method": false}, "notes_on_the_results": {"notes": ["The remaining notes are on the crystal's structure and ground state.", "The magnetic order is undecided, since the lowest states are too close to rank with confidence.", "The gap depends on the order: in r²SCAN+U and on the same k-points, another state, with a net moment of 4.0 μB per formula unit, has a gap that is 0.06 eV narrower."]}, "run_times": {"this_property": ["HSE06 single point with band energies (20 atoms, 24 k-points, bands at 5 k-points, spin-polarised): 3.5 min on 16 vCPUs (Intel Xeon)."]}}